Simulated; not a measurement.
{"title": "On bare MgO(100), SiF₄ hands one F to one Mg atom, while the rest of it bonds to an O atom", "sort": "barrier of a ligand's transfer to an oxide", "process": "A model of a step in thermal atomic layer etching. Materials and reagents are varied systematically, so this pair needn't be a known or workable etch.", "equation": "O* + SiF₄ → O–SiF₃* + F*", "notation": "A star marks what is bound to the surface. Each gas is the one written molecule, though some would condense or form dimers, as those of Al and Ga do strongly.", "surface": "bare MgO(100). The reacting atom is one of the top Mg atoms, chosen for its low coordination. It starts with 5 O as neighbours. Only paths that hand the ligand to that atom were searched.", "series": [{"series": "On oxides, SiF₄ hands one F to a metal atom, while the rest of it bonds to an O atom", "what_changes": "the surface", "here": "bare MgO(100)"}, {"series": "On the (100) face of a rock-salt oxide, SiF₄ hands one F to a metal atom, while the rest of it bonds to an O atom", "what_changes": "the compound", "here": "MgO"}, {"series": "On bare MgO(100), a reagent hands one F to one Mg atom, while the rest of it bonds to an O atom", "what_changes": "the reagent", "here": "SiF₄"}, {"series": "On bare MgO(100), MF₄ hands one F to one Mg atom, while the rest of it bonds to an O atom", "what_changes": "the central atom M", "here": "Si"}], "method": {"slab": "The slab was cut from the bulk crystal, with 3 planes, of which the lowest is held. Its back is bare and relaxed. For this record DFT relaxed all but the 32 held atoms of the slab's 96 (Mg₄₈O₄₈), in a periodic cell of 11.87 by 11.87 Å at 90° (1.41 nm²) that is 20 Å high.", "dft": "Plane-wave PAW DFT, with a cutoff of 570 eV (around which the plane waves fade out), the Γ point alone, Gaussian smearing of 0.02 eV and a dipole correction. Each gas is one molecule in a box, at the same cutoff. Structures were converged on r²SCAN+rVV10's own forces, to 0.03 eV/Å unless a doubt says otherwise, by our optimiser, in which a learned potential only chooses the next point. Each energy is then a single point with a search for lower electronic states, magnetic ones included. The values in HSE06-D3(BJ), rev-vdW-DF2, RPBE and ωB97M-V are such single points on r²SCAN+rVV10's structures, and not those methods' own minima or saddles. RPBE has no dispersion term, so can put a state that dispersion binds, as it does a large adsorbed molecule, far too high.", "search": "Paths were searched with the potential PET-MAD (PET-MAD-S 1.6, learned from r²SCAN without spin), with D3(BJ) added. From 32 choices of reacting atoms it relaxed 268 poses with the bonds half made, tried to climb from 32 of them to saddles, and drove the bonds from 20 other starts, and found 39 paths, repeats included. The choices were of these sorts: Si goes to a bridging O of the same Mg atom; Si goes to a bridging O that isn't bonded to that Mg atom. 3 of the lowest paths were then tried in DFT. The record gives one that runs downhill from the gas if there is one, and otherwise the lowest, preferring those without side reactions. Each saddle has a negative curvature in DFT, and was followed down on both sides. A lower path, or another reaction altogether, may exist. The chosen path began with the reagent's centre already on the anion, so DFT also sought the way there, by drawing that bond apart.", "zero_point_terms": "They are harmonic, from the vibrations of 15 atoms at and around the reacting bonds, with all the others held.", "warnings": "The optimiser's points go through the program's interface for dynamics, which can warn of a trajectory's energy whenever the search jumps to an unrelated structure. A real change of electronic state at a given structure shows against its single point, and is then listed as a doubt."}, "known_errors": ["This sort of step hasn't been checked against measurements on surfaces.", "A search with twice the effort and another seed led DFT to a highest saddle or a product over 0.1 eV lower in 8 of 28 repeated cases (by up to 1.19 eV), and to another sort of outcome in 3. On bare oxides alone, it found a lower one in 4 of 7. A finer k-mesh changed 14 cases' energies by 0.003 eV on average (0.4% of their mean size), and by at most 0.01.", "Molecules and crystals passed our check of the changes between like cases, against measured or tabulated enthalpies, which include the vibrations that these energies lack. r²SCAN+rVV10's mean errors, with their shares of the enthalpies' mean size, were 0.17 eV (5%) for 19 sublimations of halides, 0.10 eV (9%) for 13 gaseous dimers and adducts, 0.31 eV (33%) for 9 gas reactions that each exchange two to four F for Cl (half of it from InF₃ alone) and 0.33 eV (35%) for 4 reactions that form gaseous acetylacetonates. In the first two groups its values mostly lie above the enthalpies. On r²SCAN+rVV10's structures the four shares were 4, 8, 50 and 52% in HSE06-D3(BJ); 11, 10, 39 and 46% in rev-vdW-DF2; 43, 42, 41 and 53% in RPBE; 4, 5, 35 and 24% in ωB97M-V.", "Energies are electronic ones, extrapolated to no smearing, with no zero-point, thermal or entropy terms and no spin–orbit coupling. They hold for this slab and coverage, and the slab's size wasn't varied for this case.", "Products in which the halogen has also taken the site of one of the surface's O weren't sought, so the series leave out the few that turned up. "], "doubts": ["Some of these results are doubtful; see the notes after them."], "reacting_bonds": {"site_and_mechanism": "Si goes to a bridging O of the same Mg atom", "bonds_to_form": ["F99–Mg74", "Si97–O85"], "bonds_to_break": ["Si97–F99"], "bonds_free_to_break_or_stay": ["O85–Mg74"]}, "outcome": "One saddle was found on the path.", "values": [{"quantity": "barrier, for a later part of the step"}, {"quantity": "saddle's energy from the gas, for a later part of the step"}, {"quantity": "reverse barrier, for a part of the step"}, {"quantity": "largest rise, for a later part of the step"}, {"quantity": "adsorption energy", "definition": "The energy of the path's start less that of the reactants apart. It's negative where the gas binds. That state is a chemically bound adduct, with Si97–O85 formed. Only places near the reacting sites were searched.", "eV": {"r²SCAN+rVV10": -1.94, "HSE06-D3(BJ)": -2.0, "rev-vdW-DF2": -1.49, "RPBE": -0.53, "ωB97M-V": -1.88}, "agreement": "The slab's 4 methods with dispersion agree on the sign, and span 0.51 eV, or 26% of r²SCAN+rVV10's value. RPBE, without dispersion, has the same sign as r²SCAN+rVV10.", "zero_point_term_to_add_eV": {"r²SCAN+rVV10": 0.04}}, {"quantity": "reaction energy", "definition": "The energy of the path's end less that of the reactants apart. It's negative where the step releases energy. The product is the minimum in which this path ends, and may not be the lowest.", "eV": {"r²SCAN+rVV10": 0.09, "HSE06-D3(BJ)": 0.04, "rev-vdW-DF2": 0.25, "RPBE": 0.76, "ωB97M-V": 0.15}, "agreement": "The slab's 4 methods with dispersion agree on the sign, and span 0.21 eV. RPBE, without dispersion, has the same sign as r²SCAN+rVV10.", "zero_point_term_to_add_eV": {"r²SCAN+rVV10": 0.03}}, {"quantity": "reaction energy to the lowest product found, with a halogen in the site of an O", "definition": "The same equation's energy, to the lowest product of a separate search over sites and conformers, which a learned potential proposed and DFT relaxed. No path to that product was calculated. Its route or site: Si goes to a bridging O that isn't bonded to that Mg atom. In it Mg74 is bonded to O89, O58, O85, O90 and F99; O87 is bonded to Si97 and Mg72; Si97 is bonded to O87, F101, F100 and F98; F99 is bonded to Mg74, Mg38, Mg70, Mg75 and Mg71.", "eV": {"r²SCAN+rVV10": -1.51, "HSE06-D3(BJ)": -1.55, "rev-vdW-DF2": -1.27, "RPBE": -0.72, "ωB97M-V": -1.48}, "agreement": "The slab's 4 methods with dispersion agree on the sign, and span 0.28 eV, or 19% of r²SCAN+rVV10's value. RPBE, without dispersion, has the same sign as r²SCAN+rVV10."}], "notes": ["No rate is given, since the barrier or the vibrations that were calculated don't support one."], "states": {"about": "All of these are r²SCAN+rVV10's, unless a key names another method. An atom's number is its place in the cell, and a bonded neighbour is any atom within about 1.3 times the sum of the covalent radii, which at a saddle can be a mere contact. Energies count from the surface before the step, with any arriving gas far away. An imaginary wavenumber is from DFT's curvature along a direction that the optimiser's model gave, so its size is a lower limit. A slab's gap and edges are those of the whole thin slab at its k-points, surface states and underside included, so they aren't the material's own. Where a molecule has no bound empty level, its LUMO is a state of its box. The dipole is the whole cell's, and is positive where its positive end is on top.", "in_order": [{"state": "the surface before the step", "is": "a minimum", "lengths_Å": {"O85–Mg74": 2.1}, "bonded_neighbours_Å": {"Mg74": "O58 2.08, O90 2.10, O89 2.10, O85 2.10, O86 2.10", "O85": "Mg73 2.10, Mg70 2.10, Mg69 2.10, Mg74 2.10, Mg37 2.12"}, "bader_charges_e": {"Mg74": 1.74, "O85": -1.74}, "gap_eV": {"r²SCAN+rVV10": 4.09, "HSE06-D3(BJ)": 4.89}, "band_edges_from_the_vacuum_eV": {"r²SCAN+rVV10": {"highest_filled": -5.45, "lowest_empty": -1.36}, "HSE06-D3(BJ)": {"highest_filled": -6.1, "lowest_empty": -1.22}}, "dipole_e_Å": 0.0}, {"state": "the arriving gas", "is": "a molecule of SiF₄", "lengths_Å": {"Si97–F99": 1.56}, "bonded_neighbours_Å": {"Si97": "F101 1.56, F99 1.56, F100 1.56, F98 1.56", "F99": "Si97 1.56"}, "bader_charges_e": {"Si97": 3.4, "F99": -0.85}, "homo_lumo_gap_eV": {"r²SCAN+rVV10": 10.54, "HSE06-D3(BJ)": 11.55}}, {"state": "the path's start", "is": "a minimum", "energy_eV": -1.94, "lengths_Å": {"F99–Mg74": 2.18, "Si97–O85": 1.64, "Si97–F99": 1.66, "O85–Mg74": 2.25}, "bonded_neighbours_Å": {"Mg74": "O90 2.00, O89 2.11, O86 2.11, O58 2.12, O85 2.25, F99 2.18", "O85": "Si97 1.64, Mg70 2.24, Mg69 2.24, Mg74 2.25, Mg73 2.25, Mg37 2.31", "Si97": "O85 1.64, F101 1.66, F98 1.66, F100 1.66, F99 1.66", "F99": "Si97 1.66, Mg74 2.18"}, "bader_charges_e": {"Mg74": 1.75, "O85": -1.74, "Si97": 3.38, "F99": -0.88, "sum over the atoms from the gas": -0.15}, "gap_eV": {"r²SCAN+rVV10": 4.19, "HSE06-D3(BJ)": 4.99}, "dipole_e_Å": -0.42, "other_bonds_since_the_reactants": "Mg69–F100, Mg70–F101 and Mg73–F98 formed"}, {"state": "the saddle", "is": "a saddle", "energy_eV": 0.13, "lengths_Å": {"F99–Mg74": 2.03, "Si97–O85": 1.59, "Si97–F99": 3.96, "O85–Mg74": 2.8}, "angles_deg": {"Si97–F99–Mg74": 49, "O85–Mg74–F99": 124, "F99–Si97–O85": 91, "Mg74–O85–Si97": 84}, "imaginary_wavenumber_per_cm": 27, "bonded_neighbours_Å": {"Mg74": "O90 1.94, O89 2.05, O86 2.38, F99 2.03, F101 2.18", "O85": "Si97 1.59, Mg69 2.13, Mg70 2.33, Mg73 2.37", "Si97": "F98 1.57, F100 1.57, F101 1.59, O85 1.59", "F99": "Mg78 1.93, Mg74 2.03"}, "bader_charges_e": {"Mg74": 1.76, "O85": -1.73, "Si97": 3.36, "F99": -0.91, "sum over the atoms from the gas": -0.16}, "gap_eV": {"r²SCAN+rVV10": 4.02, "HSE06-D3(BJ)": 4.86}, "dipole_e_Å": -0.49, "other_bonds_since_the_reactants": "Mg74–F101 and Mg78–F99 formed, and Mg37–O85 and O58–Mg74 parted"}, {"state": "the path's end", "is": "a minimum", "energy_eV": 0.09, "lengths_Å": {"F99–Mg74": 2.02, "Si97–O85": 1.58, "Si97–F99": 4.08, "O85–Mg74": 2.81}, "bonded_neighbours_Å": {"Mg74": "O90 1.94, O89 2.04, O86 2.42, F99 2.02, F101 2.21", "O85": "Si97 1.58, Mg69 2.13, Mg73 2.30, Mg70 2.42", "Si97": "F98 1.56, F100 1.58, F101 1.59, O85 1.58", "F99": "Mg78 1.94, Mg74 2.02"}, "bader_charges_e": {"Mg74": 1.76, "O85": -1.73, "Si97": 3.36, "F99": -0.91, "sum over the atoms from the gas": -0.17}, "gap_eV": {"r²SCAN+rVV10": 4.03, "HSE06-D3(BJ)": 4.86}, "dipole_e_Å": -0.42, "other_bonds_since_the_reactants": "Mg70–F100, Mg74–F101 and Mg78–F99 formed, and Mg37–O85 and O58–Mg74 parted"}]}, "structures": {"about": "Positions in Å of the reacting groups and the atoms that hold them, with the vacuum along +z. The minima and saddles are r²SCAN+rVV10's. The slab is periodic in its plane, so two bonded atoms may be printed a cell apart.", "the path's start": "Mg37 4.43 1.48 8.09; O58 5.90 2.95 8.15; Mg69 2.85 -0.11 10.27; Mg70 2.85 3.06 10.27; Mg73 6.02 -0.11 10.27; Mg74 6.02 3.06 10.27; Mg78 8.90 2.96 10.20; O85 4.43 1.48 10.40; O86 4.43 4.45 10.21; O89 7.41 1.48 10.21; O90 7.43 4.47 10.23; Si97 4.43 1.48 12.04; F98 5.58 0.32 12.36; F99 5.59 2.63 12.36; F100 3.28 0.32 12.36; F101 3.28 2.63 12.37", "the saddle": "Mg37 4.47 1.50 8.00; O58 5.89 2.94 8.08; Mg69 2.84 -0.11 10.20; Mg70 2.88 3.04 10.22; Mg73 5.98 -0.13 10.20; Mg74 6.39 3.12 10.88; Mg78 8.97 3.00 10.44; O85 4.25 1.31 10.94; O86 4.45 4.39 10.34; O89 7.28 1.39 10.22; O90 7.43 4.59 10.14; Si97 4.36 1.51 12.51; F98 4.88 0.24 13.27; F99 8.00 3.04 12.12; F100 3.02 1.98 13.18; F101 5.41 2.68 12.78", "the path's end": "Mg37 4.47 1.50 8.00; O58 5.89 2.93 8.08; Mg69 2.85 -0.12 10.20; Mg70 2.85 3.07 10.24; Mg73 5.98 -0.12 10.20; Mg74 6.42 3.10 10.89; Mg78 8.98 3.00 10.43; O85 4.30 1.27 10.94; O86 4.45 4.39 10.34; O89 7.30 1.39 10.21; O90 7.43 4.58 10.14; Si97 4.18 1.74 12.44; F98 4.03 0.60 13.51; F99 8.03 3.04 12.12; F100 2.95 2.72 12.60; F101 5.46 2.60 12.81"}, "notes_on_the_results": {"doubts": ["The bond Si97–O85 is already made at the path's start, so the reagent is chemically bound there. No saddle was located for that bond's forming.", "In the path's end the slab's own bonds Mg37–O85 and O58–Mg74 have also parted, and its energy includes that rebuilding.", "DFT also followed a path whose top lies 0.15 eV lower. It was passed over for a side reaction or for its product, so there may be an easier way."]}, "run_times": ["search for a molecule's low forms with the learned potential OrbMol-v2 (5 atoms): 18 s on 8 vCPUs (AMD EPYC).", "search for the step's paths with the learned potential PET-MAD and D3(BJ) (101 atoms): 3,321 s on 16 vCPUs (Intel Xeon).", "r²SCAN+rVV10 relaxation, with the learned potential PET-MAD choosing the steps, 4 runs (96 to 101 atoms): 44 to 70 s each on 16 vCPUs (AMD EPYC, Intel Xeon).", "r²SCAN+rVV10 single point, with a search for lower electronic states, 7 runs (96 to 101 atoms): 46 to 148 s each on 16 vCPUs (AMD EPYC, AMD EPYC 9755, Intel Xeon, Intel Xeon 6975P-C).", "r²SCAN+rVV10 relaxation of a molecule in the DFT code, with the learned potential PET-MAD choosing the steps (5 atoms): 31 s on 8 vCPUs (AMD EPYC).", "r²SCAN+rVV10 single point of a molecule in the DFT code, with a search for lower electronic states (5 atoms): 36 s on 8 vCPUs (Intel Xeon).", "r²SCAN+rVV10 search for saddles and their ends in the DFT code, with the learned potential PET-MAD choosing the steps, 2 runs (101 atoms): 866 to 1,067 s each on 16 vCPUs (AMD EPYC, Intel Xeon).", "search for the lowest product with the learned potential PET-MAD and D3(BJ) (101 atoms): 352 s on 16 vCPUs (AMD EPYC).", "rev-vdW-DF2 single point, with a search for lower electronic states, 2 runs (96 to 101 atoms): 52 to 115 s each on 16 vCPUs (Intel Xeon).", "RPBE single point, with a search for lower electronic states, 2 runs (96 to 101 atoms): 27 to 38 s each on 16 vCPUs (AMD EPYC, Intel Xeon).", "HSE06-D3(BJ) single point, with a search for lower electronic states (101 atoms): 14 s on one H100.", "ωB97M-V single point, with a search for lower electronic states (101 atoms): 21 s on one H100.", "rev-vdW-DF2 single point of a molecule in the DFT code, with a search for lower electronic states (5 atoms): 19 s on 8 vCPUs (Intel Xeon).", "RPBE single point of a molecule in the DFT code, with a search for lower electronic states (5 atoms): 7 s on 8 vCPUs (AMD EPYC).", "HSE06-D3(BJ) single point of a molecule in the DFT code, with a search for lower electronic states (5 atoms): 25 s on 8 vCPUs (AMD EPYC).", "ωB97M-V single point of a molecule in the DFT code, with a search for lower electronic states (5 atoms): 38 s on 8 vCPUs (AMD EPYC).", "HSE06-D3(BJ) single point, with a search for lower electronic states (96 atoms): 349 s on 16 vCPUs (Intel Xeon).", "ωB97M-V single point, with a search for lower electronic states (96 atoms): 367 s on 16 vCPUs (AMD EPYC).", "rev-vdW-DF2 single points on 3 structures in the DFT code, with a search for lower electronic states (101 atoms): 212 s on 16 vCPUs (Intel Xeon).", "RPBE single points on 3 structures in the DFT code, with a search for lower electronic states (101 atoms): 88 s on 16 vCPUs (Intel Xeon).", "HSE06-D3(BJ) single points on 3 structures in the DFT code, with a search for lower electronic states (101 atoms): 39 s on one H100.", "ωB97M-V single points on 3 structures in the DFT code, with a search for lower electronic states (101 atoms): 59 s on one H100.", "r²SCAN+rVV10 force constants by finite differences in the DFT code, 4 runs (96 to 101 atoms): 790 to 1,247 s each on 16 vCPUs (Intel Xeon).", "r²SCAN+rVV10 force constants by finite differences in the DFT code (5 atoms): 88 s on 8 vCPUs (AMD EPYC)."]}